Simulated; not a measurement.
{"material": "amorphous Al₅₃Hf₄₇ oxynitride with 42% N", "nominal_atomic_percent": {"Al": 21.78, "Hf": 19.31, "N": 24.74, "O": 34.17}, "how_its_cells_were_made": "The learned potential PET-MAD-S 1.6 cooled 6 melts of about 101 atoms (starting temperature 4100 to 4400 K) at 90 to 97 K/ps, with its pressure corrected to DFT's, to 45% of their starting temperature, and then to 300 K in a few ps. VASP, in r²SCAN+rVV10 without spin, then relaxed each glass's atoms and volume at 0 K. Springs kept the hot anions from pairing. So fast a quench leaves more disorder than a real glass has, and the composition may really crystallise or unmix.", "cell": "Number 6 of 6. One cell's values scatter about the glass's.", "atoms_in_the_cell": {"Al": 23, "Hf": 19, "N": 25, "O": 35}, "structure": {"method": "A learned potential's quench, last relaxed in r²SCAN+rVV10 by our DFT code.", "cubic_cell_side_angstrom": 10.653, "positions_angstrom": {"Al": [[4.49, 1.82, 7.11], [8.6, 8.86, 5.76], [5.81, 8.35, 6.85], [9.47, 1.04, 1.57], [8.16, 9.28, 3.06], [7.04, 10.65, 8.09], [8.51, 5.84, 4.61], [8.51, 8.13, 8.63], [0.57, 7.22, 5.53], [6.4, 10.49, 4.59], [5.46, 7.82, 9.86], [2.55, 7.21, 2.86], [3.02, 4.23, 3.66], [2.66, 9.05, 10.45], [2.39, 3.63, 8.7], [3.61, 9.3, 5.02], [10.23, 6.85, 2.52], [9.42, 1.07, 4.6], [0.43, 6.82, 9.57], [7.73, 4.52, 1.63], [7.18, 0.71, 0.45], [5.07, 2.35, 1.43], [3.85, 1.47, 4.18]], "Hf": [[1.14, 1.98, 5.97], [8.11, 5.32, 9.43], [10.57, 8.93, 0.54], [0.09, 5.07, 7.4], [5.38, 3.92, 9.53], [10.41, 3.61, 3.7], [4.73, 5.66, 1.28], [0.93, 9.59, 3.2], [5.9, 7.25, 3.81], [5.38, 5.01, 6.6], [0.93, 9.53, 7.56], [4.58, 0.52, 9.88], [3.0, 6.6, 8.36], [7.96, 3.2, 6.81], [9.94, 1.94, 8.89], [0.46, 4.51, 0.45], [1.7, 1.51, 0.6], [6.03, 3.51, 4.08], [4.52, 9.38, 2.0]], "N": [[3.95, 8.01, 3.79], [0.97, 7.43, 3.77], [9.6, 6.57, 8.5], [1.01, 2.79, 9.85], [0.41, 0.15, 1.45], [3.95, 4.78, 8.04], [1.6, 3.38, 4.4], [9.2, 5.27, 2.91], [10.3, 8.61, 6.32], [7.35, 4.53, 5.24], [2.24, 8.76, 1.62], [1.6, 8.19, 9.23], [6.78, 4.57, 8.09], [4.46, 9.22, 10.55], [9.77, 8.65, 2.42], [1.45, 5.3, 9.25], [0.4, 0.82, 7.59], [9.71, 2.65, 5.52], [0.08, 6.73, 0.71], [6.61, 4.99, 0.21], [2.96, 5.52, 2.36], [9.35, 3.8, 8.22], [7.49, 9.0, 7.29], [7.92, 7.62, 4.43], [8.22, 10.38, 4.69]], "O": [[0.47, 0.43, 4.51], [8.06, 1.38, 7.77], [5.62, 6.88, 5.88], [8.14, 10.54, 1.72], [5.76, 2.84, 6.42], [7.18, 7.35, 9.55], [5.27, 9.59, 5.66], [0.76, 3.1, 1.82], [9.58, 9.25, 9.51], [4.09, 2.8, 3.03], [5.65, 1.37, 4.32], [5.49, 7.57, 1.67], [4.22, 6.5, 10.18], [6.29, 9.32, 3.23], [6.12, 5.38, 2.93], [1.45, 3.52, 7.21], [6.73, 3.03, 2.2], [8.83, 1.51, 10.63], [3.76, 2.32, 8.69], [1.69, 6.52, 6.76], [6.73, 10.32, 9.77], [2.45, 9.35, 6.29], [9.13, 4.31, 0.36], [2.37, 0.07, 9.85], [4.25, 3.82, 0.56], [4.39, 4.52, 4.84], [5.99, 2.1, 10.33], [10.08, 5.74, 5.55], [9.33, 1.97, 3.03], [3.28, 1.57, 5.86], [4.73, 7.88, 8.15], [5.63, 0.5, 1.45], [5.3, 0.45, 7.86], [3.29, 10.54, 3.67], [3.6, 1.43, 0.88]]}}, "density": {"method": "The volume that VASP's r²SCAN+rVV10 gave after the learned potential's quench.", "known_error": "It was 4% from the measured density (root mean square) in 45 oxide glasses and dense films.", "g_per_cm3": 6.76}, "thermal_conductivity": {"method": "Calculated by the harmonic theory of Allen and Feldman, in r²SCAN+rVV10 without spin, by our plane-wave PAW DFT code. That relaxed the cell's atoms again at its volume, to 0.003 eV/Å, and found its force constants by perturbation theory, at 500 eV and Γ. They were interpolated to 4×4×4 wavevectors, with the long-ranged forces of the Born charges. A mode's diffusivity sums its couplings to the others by the heat flux, and we gave that sum's delta function a Gaussian's standard deviation of 1.4 meV, which is four spacings of the lower half of the modes. The modes have Bose–Einstein statistics, and the structure is frozen at every temperature. Anharmonicity, the long free paths of sound waves, any electrons' heat and a film's interfaces are left out.", "known_error": "It usually reads low, and it failed its check on films. For about 55 bulk oxide glasses at room temperature, it gave a median 0.8 of the measured value, and 0.65 to 1.1 for eight in ten. About a quarter of those were measured as diffusivities, which we multiplied by our own heat capacities. For 19 oxide and nitride films the median was 0.8 too, but that range was 0.5 to 1.6, and it predicted the changes between one laboratory's films no better than assuming none. In–Zn and In–Ga–Zn oxides read 0.45 to 0.75, and no oxide of Hf or Zr could be checked. Other temperatures are nearly unchecked, and the cold values can be much lower still, as Si₃N₄'s was at 100 K.", "at_300_k_w_per_m_k": 0.816, "along_x_y_and_z_at_300_k_w_per_m_k": [0.808, 0.795, 0.844], "by_temperature_w_per_m_k": {"100 K": 0.337, "150 K": 0.502, "200 K": 0.636, "250 K": 0.739, "300 K": 0.816, "400 K": 0.916, "500 K": 0.974, "600 K": 1.01}}, "dielectric_response": {"method": "Perturbation theory in r²SCAN+rVV10 by our DFT code, on a shifted 2×2×2 mesh, with the ions' part from the harmonic modes at Γ. One soft mode can dominate that part in a cell.", "known_error": "These weren't themselves checked against measurements. In 356 oxide cells both constants were a median 2% above those of a method in VASP, whose static constant erred by about 25% against measured oxides. That one was 1.6 to 1.8 times too high for five of nine films with much La or Zr, and only 0.4 to 0.6 of the four highest measured constants, those of Nb₂O₅, SrTa₂O₆, LaLuO₃ and a bismuth borate.", "electronic_dielectric_constant": 4.61, "static_dielectric_constant": 16.0, "mean_born_charges_e": {"Al": 2.82, "Hf": 4.62, "N": -2.85, "O": -2.32}}, "run_times": ["r²SCAN+rVV10 relaxation, perturbation theory with a field and Allen–Feldman sums in our DFT code (102 atoms): 665 s on 16 vCPUs (AMD EPYC)."]}